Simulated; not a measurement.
{"formula": "Cr23C6", "space_group": "Fm-3m", "property": "surface energy and work function", "of": {"face": "(1 1 1)", "terminations": ["3 Cr, with 3 Cr at 0.28 Å and 3 C at 0.68 Å beneath it as cut", "3 Cr, with 3 Cr at 0.28 Å and 3 C at 0.69 Å beneath it as cut"]}, "method": {"name": "r²SCAN on a slab", "program": "dft", "known_error": "In our r²SCAN tests on four faces of Fe and Ni, work functions were 0.25 to 1.0 eV too low, and Fe's mean surface energy matched measurement; other magnets' are untested."}, "notes": ["Those differ slightly, which adds to the error of any difference between the runs, and can by itself fail a check.", "The slab was started in the crystal's magnetic order, and no other was tried at the face.", "The surface stress is rough: in our test on one face of a metal, it went from 0.8 to 1.9 N/m with the mesh and the thickness.", "The moments are sizes, for each element's outermost atoms, however deep those lie. Each is within a sphere whose radius is about 0.4 of its atom's shortest bond, so a change in that bond at the face changes the value by that alone.", "The cut breaks 54.4 Cr–Cr (2.42 to 3.02 Å) and 12.1 Cr–C (2.12 to 2.15 Å) bonds per nm², for the two new faces together.", "The slab's two sides differ, so its energy and stress are their means, and any pair of numbers is in the order of the terminations.", "The slab is bare and stoichiometric. A learned potential (PET-OMat) chose its cut and starting positions, from which r²SCAN relaxed it, with its middle held. A reconstruction may have been missed, and no other thickness was tried.", "The remaining notes are on the crystal's structure and ground state.", "r²SCAN puts the magnetic metals Cr, Fe and Co too low in energy beside many of their compounds, so one that has been made can seem unstable, most of all where that element is among its competing phases.", "r²SCAN can give a metal moments that are too large, or that the real one lacks, and can choose the wrong order."], "caution": "The crystal's structure or ground state is in some doubt; see the notes after the results.", "values": {"mean_surface_energy_J_per_m2": 2.21, "work_function_eV": [4.04, 4.01], "mean_tensile_surface_stress_averaged_over_directions_N_per_m": -0.3, "outer_atoms_move_out_from_slab_middle_A": [{"Cr": 0.11}, {"Cr": 0.11}], "moment_within_spheres_of_topmost_atoms_μB": [{"Cr": 2.8}, {"Cr": 2.8}], "their_moment_within_spheres_in_the_crystal_μB": [{"Cr": 1.85}, {"Cr": 1.82}]}, "structure": {"cell": {"a": 10.715}, "sites": [["Cr", "4a", 0, 0, 0], ["Cr", "8c", 0.25, 0.25, 0.25], ["Cr", "32f", 0.3824, 0.3824, 0.3824], ["Cr", "48h", 0, 0.17, 0.17], ["C", "24e", 0.2733, 0, 0]], "relaxed_in": "r²SCAN", "starting_structure": "a measured one from the Crystallography Open Database", "slab": {"atoms": 58, "thickness_A": 12.4, "surface_cell": {"a": 7.56, "b": 7.57, "gamma": 60.2}}}, "ground_state": {"method": "r²SCAN", "program": "dft", "energy_above_hull_meV_per_atom": 95, "magnetic_order": "ferrimagnetic", "kind_of_order_is_decided_in_this_method": false}, "notes_on_the_results": {"notes": ["The remaining notes are on the crystal's structure and ground state.", "The magnetic order is undecided, since most of the net moment is that of Cr spins, alone or in chains or layers, on which the other spins' couplings largely cancel, and no order was obtained that differs only in that these alternate.", "In its magnetic order, a distortion strains the crystal by up to 0.3% and shifts atoms by up to 0.07 Å, which is averaged out in the structure that is given."]}, "run_times": {"this_property": ["The learned potential PET-OMat, first guess at the structure, which DFT may not use (29 atoms): 15 s on 4 vCPUs (AMD EPYC).", "The learned potential PET-OMat, screening and relaxations of candidate slabs, 4 runs: from 65 s (at most 96 atoms, 1 face) to 99 s (at most 117 atoms, 1 face) on 16 vCPUs (AMD EPYC), summing to 5.6 min.", "r²SCAN relaxation in a fixed cell (58 atoms, 25 k-points, spin-polarised, cell with vacuum, 8 steps): 6.9 min on 16 vCPUs (AMD EPYC).", "r²SCAN single point (58 atoms, 64 k-points, spin-polarised, cell with vacuum): 47 min on 32 vCPUs (Intel Xeon).", "r²SCAN single point (29 atoms, 704 k-points, spin-polarised): 4.8 min on 32 vCPUs (AMD EPYC).", "r²SCAN relaxation in a fixed cell, with its SCF unconverged, 6 runs (spin-polarised, cell with vacuum): from 1.7 h (58 atoms, 25 k-points, 2 steps) to 6.1 h (87 atoms, 20 k-points) on 16 vCPUs (AMD EPYC), summing to 21 h.", "r²SCAN relaxation in a fixed cell, out of memory, 4 runs (spin-polarised, cell with vacuum): from 7 s (58 atoms, 25 k-points) to 22 s (87 atoms, 20 k-points) on 32 vCPUs (AMD EPYC), summing to 50 s.", "r²SCAN relaxation in a fixed cell, unfinished, 2 runs (87 atoms, 20 k-points, spin-polarised, cell with vacuum): 7.5 to 10 h each on 16 vCPUs (AMD EPYC).", "Together these used 649 vCPU-hours.", "These runs were for 5 cuts of its faces together."]}}